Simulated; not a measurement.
{"formula": "HfZr3C4", "space_group": "Pm-3m", "property": "relaxed structure and formation energy", "method": {"name": "r²SCAN", "program": "dft", "known_error": "On alloys and other crystals with few anions or none in our tests, it missed measured formation enthalpies by 0.05 eV per atom and volumes by 1.5% on average. Its competing phases and elements may have used any of our builds. Put on one zero, their energies agreed within 0.13 meV per atom in nine of ten, but about one magnetic run in fifty ended in another state."}, "notes": ["A learned potential took the relaxation's first steps, and DFT finished it. No distortion of lower symmetry was looked for, except any that an order of spins or orbitals brings, so the crystal may be unstable against one.", "The values with spin–orbit coupling rest on a further run, with no atom moved. All the others leave it out.", "The hull is built from a list of measured and predicted phases of these elements, in the same method. Most of those were relaxed by a learned potential and then loosely by DFT, which in a few left the potential's cell as it was.", "In our tests the cohesive energies of 22 transition metals missed by 0.4 eV per atom on average, and a compound carries its elements' errors in proportion.", "The states at the Fermi level are averaged over about 0.1 eV.", "A label such as C1 counts that element's sites, in the structure's order.", "The formation energy is relative to hcp Hf, ω-Zr (lower in r²SCAN than its usual form) and graphite.", "Our list of phases has no other structure of this formula, so none was compared."], "values": {"formation_energy_eV_per_atom": -1.02, "energy_above_hull_meV_per_atom": 4, "cohesive_energy_eV_per_atom": 7.76, "band_gap_eV": 0.0, "states_at_fermi_level_per_eV_per_atom": 0.12, "unenhanced_sommerfeld_coefficient_mJ_per_K2_per_mol_of_atoms": 0.29, "density_g_per_cm3": 8.03, "volume_Å3_per_atom": 12.93, "magnetic_order": "none", "formation_energy_with_spin_orbit_eV_per_atom": -1.02, "band_gap_with_spin_orbit_eV": 0.0, "states_at_fermi_level_with_spin_orbit_per_eV_per_atom": 0.12, "dimensions_of_bonding": 3, "is_polar": false, "nearest_neighbours_Å": {"Hf–C": 2.35, "Zr–C": 2.35}, "neighbours": {"Hf": "6 C at 2.35 Å and 12 Zr at 3.32 Å [HfC₆ octahedron]", "Zr": "6 C at 2.35 Å, 4 Hf at 3.32 Å and 8 Zr at 3.32 Å [ZrC₆ octahedron]", "C1": "6 Zr at 2.35 Å", "C2": "2 Hf at 2.35 Å and 4 Zr at 2.35 Å"}, "lowest_mixture_of_other_formulas": [{"formula": "ZrC", "space_group": "Fm-3m", "share_of_atoms": 0.75, "formation_energy_eV_per_atom": -1.003, "structure_is_from": "the Materials Project"}, {"formula": "HfC", "space_group": "Fm-3m", "share_of_atoms": 0.25, "formation_energy_eV_per_atom": -1.086, "structure_is_from": "the Materials Project"}], "energy_above_that_mixture_meV_per_atom": 4}, "structure": {"cell": {"a": 4.694}, "sites": [["Hf", "1a", 0, 0, 0], ["Zr", "3c", 0, 0.5, 0.5], ["C", "1b", 0.5, 0.5, 0.5], ["C", "3d", 0.5, 0, 0]], "relaxed_in": "r²SCAN", "before_relaxation": {"source": "a calculated one from the Alexandria database", "space_group": "Pm-3m", "cell": {"a": 4.705}, "sites": [["Hf", "1a", 0, 0, 0], ["Zr", "3c", 0, 0.5, 0.5], ["C", "1b", 0.5, 0.5, 0.5], ["C", "3d", 0.5, 0, 0]]}}, "notes_on_the_results": {"notes": ["Through its 6 C, Hf shares edges with 12 Zr, and corners with 6 Hf (Hf–C–Hf 180°). Through its 6 C, Zr shares edges with 4 Hf and 8 Zr, and corners with 6 Zr (Zr–C–Zr 180°).", "The relaxed crystal is itself among the listed phases, one from Alexandria.", "No lower state came from starting with parallel spins.", "Its electrons could fill whole bands, but these overlap the next by at least 0.77 eV."]}, "run_times": {"relaxation_and_ground_state": ["The learned potential PET-MAD, first guess at the structure, which DFT may not use (8 atoms): 17 s on 4 vCPUs (AMD EPYC).", "r²SCAN single point, 5 runs (8 atoms): from 5 s (500 k-points, light settings) to 8 s (864 k-points) on 4 vCPUs (AMD EPYC), summing to 33 s.", "r²SCAN relaxation (8 atoms, 500 k-points, 4 steps): 8 s on 4 vCPUs (AMD EPYC).", "r²SCAN single point with band energies (8 atoms, 500 k-points, bands at 85 k-points): 8 s on 4 vCPUs (AMD EPYC).", "r²SCAN single point with density of states (8 atoms, 256 k-points, 2,048-point k-mesh for the density of states): 7 s on 4 vCPUs (AMD EPYC).", "r²SCAN+SOC single point with density of states (8 atoms, 256 k-points, 2,048-point k-mesh for the density of states): 7 s on 16 vCPUs (AMD EPYC).", "Together these used 6.7 vCPU-minutes."]}}